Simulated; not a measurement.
{"formula": "Ba(SCN)Cl·H2O", "space_group": "Pnma", "property": "lattice thermal conductivity", "of": {"temperature_K": 300}, "method": {"name": "the phonons' Boltzmann equation with three-phonon, four-phonon and isotope scattering, and wave-like tunnelling between branches, on forces from r²SCAN+rVV10", "program": "The DFT code, phono3py 4.13 and FourPhonon 1.3, with our own scripts for the force constants", "known_error": "In our tests near 300 K, some in PBEsol, crystals that were too anharmonic for this method or had imaginary modes came out at 0.3 to 4 times the measured value."}, "notes": ["The crystal is taken as perfectly ordered, and any mixing of its elements on one kind of site, as in a solid solution, would usually lower the conductivity, and greatly if their masses differ widely.", "Wavevectors q are in the reciprocal axes of the conventional cell.", "The remaining notes are on the crystal's structure and ground state.", "The gap in r²SCAN+rVV10 is typically 20 to 30% too narrow, by our tests."], "caution": "Some of these results are doubtful; see the notes after them.", "structure": {"cell": {"a": 5.849, "b": 4.732, "c": 19.899}, "sites": [["Ba", "4c", 0.2392, 0.25, 0.0834], ["C", "4c", 0.1847, 0.25, 0.8528], ["O", "4c", 0.1654, 0.25, 0.2174], ["N", "4c", -0.0083, 0.25, 0.869], ["H", "8d", 0.1122, 0.0882, 0.2431], ["S", "4c", 0.4529, 0.25, 0.8298], ["Cl", "4c", 0.2389, 0.25, 0.4774]], "relaxed_in": "r²SCAN+rVV10", "starting_structure": "a calculated one from the Materials Project"}, "values": {"conductivity_W_per_m_K": null}, "ground_state": {"method": "r²SCAN+rVV10", "program": "dft", "energy_above_hull_meV_per_atom": 105, "magnetic_order": "none"}, "notes_on_the_results": {"notes": ["The conductivity isn't settled, since the calculation gives its phonons a mean width of 54.3% of their frequencies, counting none as over 100%, which is too wide for the method, whose limit is 8%. That width may be the method's error, since the crystal has stiff bonds, with phonons up to 3664 cm⁻¹, and where such bonds swing, as in a molecular ion, this method can overstate four-phonon scattering. Without four-phonon scattering, whose calculated rates are unsure once they are so high, the mean width would be 4.4%. The fitted force constants give no imaginary phonon.", "Much of the heat would pass by tunnelling between modes, which this method overestimates in a crystal of weakly bound layers, chains or molecules. The solution itself came to 0.95 W/(m K), as a mean over directions. That and the figures below may be far off, and count as no values. In our tests, crystals that were too anharmonic mostly came out at 0.4 to 0.9 times their measured conductivities, but CuI at 4 times. The force constants were fitted to the forces in 46 randomly displaced supercells, with Born charges found by perturbation theory with r²SCAN.", "By direction, the solution came to 0.71 W/(m K) along a, 1.42 along b and 0.71 along c. The lowest isn't settled, since much of it is tunnelling between modes, which this method overestimates across weakly bound layers or chains.", "The heat capacity is 1.72 MJ/(m³ K). In displacements as large as classical thermal motion's, the cubic forces are 20% of the harmonic ones. The strongest bonds set that figure, which says little of a loosely held atom. Over all the modes, most of which carry little heat, the phonons' widths are on average 54.3% of their frequencies, and would be 4.4% without four-phonon scattering. Four-phonon collisions make 77% of the scattering of those that carry the heat.", "Half of the heat is carried by phonons below 33 cm⁻¹, and nine tenths below 132, in a spectrum that reaches 3664 and whose widest gap runs from 2142 to 3590. Half is carried by free paths of over 1.7 nm, in modes that hold 0.65% of the heat capacity. Half is carried by phonons that are faster than 1.9 km/s, and half by those that live longer than 0.95 ps. These medians follow whichever modes still carry the heat, so more scattering can raise them.", "By frequency, in steps of 20 cm⁻¹ from zero, the shares of the heat are 27, 32, 14, 7, 3, 4, 4, 3 and 3%, with 2% above 180. By branch, counted from the lowest at each wavevector, the first 6 carry 26, 19, 11, 8, 6 and 4%, and the other 90 together 26%.", "These are the 8 modes with the largest shares of the heat on this mesh of 147 wavevectors, each with its number of equivalent wavevectors, its frequency, speed and lifetime, and their joint share: branch 1 at q = (1/7, 0, 0), ×2, 15 cm⁻¹, 1.9 km/s, 14 ps, 10.7%; branch 2 at q = (0, 0, 1/3), ×2, 14 cm⁻¹, 2.4 km/s, 6.5 ps, 5.1%; branch 1 at q = (0, 0, 1/3), ×2, 11 cm⁻¹, 1.9 km/s, 9.1 ps, 4.3%; branch 2 at q = (0, 1/7, 0), ×2, 25 cm⁻¹, 2.4 km/s, 2.6 ps, 4.0%; branch 1 at q = (1/7, 1/7, 1/3), ×8, 27 cm⁻¹, 2.0 km/s, 1.2 ps, 3.3%; branch 3 at q = (0, 0, 1/3), ×2, 18 cm⁻¹, 3.2 km/s, 2.4 ps, 3.2%; branch 2 at q = (1/7, 0, 1/3), ×4, 21 cm⁻¹, 2.0 km/s, 2.0 ps, 3.0%; branch 2 at q = (1/7, 0, 0), ×2, 17 cm⁻¹, 1.9 km/s, 2.9 ps, 2.4%. The modes nearest Γ also stand for the longer waves that the mesh misses, so their shares, and those of the lowest frequencies, depend on the mesh. The four-phonon rates are sampled at random, so the lifetime and share of a mode that is scattered mostly that way can be far off.", "It would be 84% higher without four-phonon scattering, the same with one isotope of each element, and the same by relaxation times, which treat every collision as resisting the flow. Tunnelling between modes gives 90% of it, or 0.86 W/(m K), which is left out of the shares of the heat above. In grains of 100 nm, whose walls scatter every phonon, it is 0.94 W/(m K), or 99% as much. That includes 0.86 W/(m K) of tunnelling, which was calculated again with the walls' scattering added to the modes' widths. Of the heat in those grains, tunnelling aside, half is carried below 36 cm⁻¹ and nine tenths below 136, and the lowest three branches carry 54%. Tunnelling isn't calculated again for the mean values without four-phonon scattering and with one isotope of each element, but is held at 0.86 W/(m K).", "By the fitted force constants, the lowest optical mode at Γ is 26 cm⁻¹, moving the atoms mostly along a, with 65% of its kinetic energy on Ba and 17% on Cl; and the lowest mode of the waves that double the cell, at q = (0, 0, 1/2), is 16 cm⁻¹, moving the atoms mostly along a, with 57% of its kinetic energy on Ba, 15% on Cl and 12% on S. Under 40 cm⁻¹ the fit can be off by tens of cm⁻¹, and can hide a weak instability. A mode can be low because its atoms are heavy, so these shares needn't show which atom is held most loosely.", "At 300 K its phonons are strongly damped. Heat then also shifts their frequencies, which is left out, and can change the value by a third or more. The widths and the four-phonon share may be too high, and the conductivity too low, since the crystal has stiff bonds, with phonons up to 3664 cm⁻¹, and where such bonds swing, as in a molecular ion, this method can overstate four-phonon scattering. Hydrogen's zero-point motion is large, and its effect on the force constants is left out. In our test, r²SCAN gave LiH 1.5 times its measured conductivity, and NaH 3 times a pressed pellet's.", "A separate calculation of its harmonic spectrum, by frozen waves, found no imaginary mode at its own wavevectors."]}, "run_times": {"this_property": ["Drawing of randomly displaced supercells: 2 s on 4 vCPUs (AMD EPYC).", "r²SCAN+rVV10 single point, 50 runs: from 10 s (96 atoms, 3 k-points) to 27 s (160 atoms, 3 k-points) on 16 vCPUs (AMD EPYC), summing to 14 min.", "r²SCAN DFPT permittivity and Born charges with their ground state (32 atoms, 16 k-points, further k-points of its own for the field's response): 23 s on 16 vCPUs (AMD EPYC).", "phono3py and FourPhonon, phonon Boltzmann transport with three-phonon scattering and randomly sampled four-phonon processes, after a fit of force constants to given forces (32 atoms, 147 three-phonon q-points): 6.7 min on 16 vCPUs (AMD EPYC).", "Together these used 5.7 vCPU-hours."]}}